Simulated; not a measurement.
{"formula": "La5Al2Sn2", "space_group": "Cmce", "property": "Mössbauer parameters", "of": {"nucleus": "119Sn"}, "method": {"name": "r²SCAN", "program": "dft", "known_error": "In our tests its isomer shifts missed 27 measured ones by 0.12 mm/s on average, and its splittings were typically a quarter off, and too large for tin(II)."}, "notes": ["The parameters are for atoms at rest. Velocities are for the γ ray of 23.87 keV. The splitting has the sign of eQVzz, for the excited level's tabulated quadrupole moment Q of −132 mb (Stone, IAEA, INDC(NDS)-0833, 2021).", "The isomer shift is against CaSnO₃ or SnO₂, from the density at the nucleus by a straight line that is fitted to the measured shifts of 27 sites. How well it ranks similar crystals hasn't been tested.", "Spin–orbit coupling is left out, which can move the gradients at and beside Sn. In our tests it moved some heavy elements' by next to nothing, and Bi's in Bi₂Se₃ by over half."], "values": {"sites": {"Sn": {"isomer_shift_mm_per_s": 1.97, "quadrupole_splitting_mm_per_s": -0.85, "Vzz_1e21_V_per_m2": 10.2, "asymmetry": 0.18, "Vzz_axis": "at 26° to its shortest bond (to La)"}}}, "structure": {"cell": {"a": 16.625, "b": 8.449, "c": 8.448}, "sites": [["La", "4a", 0, 0, 0], ["La", "16g", 0.1405, 0.176, 0.3274], ["Al", "8f", 0, 0.1111, 0.6114], ["Sn", "8d", 0.2041, 0, 0]], "relaxed_in": "r²SCAN", "starting_structure": "a calculated one from the Alexandria database"}, "ground_state": {"method": "r²SCAN", "program": "dft", "energy_above_hull_meV_per_atom": 85, "magnetic_order": "none"}, "notes_on_the_results": {"notes": ["By Löwdin's projections, Sn's valence shell holds 1.40 s and 3.15 p electrons, of which the p orbital along the axis of Vzz holds 0.99 electrons, and the two across it 1.08 each on average. These counts move charge from anions to cations, so they compare only between sites with like neighbours, and to about 0.03 electron. In our tests an imbalance of under 0.2 electron followed the gradient poorly. In a few test crystals an s electron was worth about +3.6 mm/s of shift, and a p electron −0.4."]}, "run_times": {"this_property": ["r²SCAN single point with electric field gradients, 2 runs (18 atoms): 22 s (144 k-points) and 25 s (320 k-points) on 16 vCPUs.", "r²SCAN single point (18 atoms, 144 k-points): 17 s on 16 vCPUs (AMD EPYC).", "Together these used 17 vCPU-minutes."]}}